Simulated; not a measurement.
{"formula": "Li2BeCl4", "space_group": "Pnma", "property": "Bader charges", "method": {"name": "r²SCAN, with Bader's analysis of the density", "program": "our DFT code", "known_error": "In our tests on over 100 crystals, our DFT code's and VASP's mean charges of an element differed by 0.01 e in the median, and by about 0.3 e at most, in perchlorates, where our DFT code's match a calculation with all the electrons."}, "notes": ["A Bader charge is not an oxidation state: in a salt it's usually smaller, and in an alloy it also counts how the atoms share the space.", "Our own script averages the atoms' charges, and gives any maximum of the density on a bond between two like atoms of a non-metal or metalloid to those atoms.", "The remaining notes are on the crystal's structure and ground state.", "The gap of a halide in r²SCAN is typically 25 to 35% too narrow, by our tests."], "values": {"mean_charges_e": {"Li": 0.92, "Be": 1.72, "Cl": -0.89}, "mean_basin_volumes_Å3": {"Li": 3.7, "Be": 1.8, "Cl": 30.6}}, "structure": {"cell": {"a": 12.469, "b": 7.301, "c": 5.792}, "sites": [["Li", "4a", 0, 0, 0], ["Li", "4c", 0.2317, 0.25, 0.4904], ["Be", "4c", 0.4114, 0.25, 0.8967], ["Cl", "4c", 0.0633, 0.25, 0.7389], ["Cl", "4c", 0.4096, 0.25, 0.2426], ["Cl", "8d", 0.1633, 0.5269, 0.2571]], "relaxed_in": "r²SCAN", "starting_structure": "a calculated one from the Materials Cloud three-dimensional crystals database, as copied in the data set Massive Atomic Diversity"}, "ground_state": {"method": "r²SCAN", "program": "our DFT code", "energy_above_hull_meV_per_atom": 0, "magnetic_order": "none"}, "run_times": {"this_property": ["Our DFT code, r²SCAN single point with Bader charges (28 atoms, 105 k-points): 10 s on 16 vCPUs (AMD EPYC)."]}}